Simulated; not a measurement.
{"formula": "MnThSe3", "space_group": "Cmcm", "property": "Bader charges", "method": {"name": "r²SCAN, with Bader's analysis of the density", "program": "our DFT code", "known_error": "In our tests on over 100 crystals, our DFT code's and VASP's mean charges of an element differed by 0.01 e in the median, and by about 0.3 e at most, in perchlorates, where our DFT code's match a calculation with all the electrons."}, "notes": ["A Bader charge is not an oxidation state: in a salt it's usually smaller, and in an alloy it also counts how the atoms share the space.", "Our own script averages the atoms' charges, and gives any maximum of the density on a bond between two like atoms of a non-metal or metalloid to those atoms.", "The values leave out spin–orbit coupling.", "The remaining notes are on the crystal's structure and ground state.", "A non-collinear magnetic order, of which none was calculated, may be lower.", "r²SCAN can choose the wrong magnetic order, or give one to a crystal that really has none."], "caution": "The crystal's structure or ground state is in some doubt; see the notes after the results.", "structure": {"cell": {"a": 4.056, "b": 12.742, "c": 9.34}, "sites": [["Mn", "4a", 0, 0, 0], ["Th", "4c", 0, 0.2502, 0.25], ["Se", "4c", 0, 0.9177, 0.25], ["Se", "8f", 0, 0.3566, 0.5586]], "relaxed_in": "r²SCAN", "starting_structure": "a measured one from the Crystallography Open Database"}, "values": {"mean_charges_e": {"Mn": 1.18, "Th": 2.23, "Se": -1.14}, "mean_basin_volumes_Å3": {"Mn": 12.6, "Th": 21.3, "Se": 28.9}}, "ground_state": {"method": "r²SCAN", "program": "our DFT code", "energy_above_hull_meV_per_atom": 6, "magnetic_order": "antiferromagnetic"}, "notes_on_the_results": {"notes": ["The remaining notes are on the crystal's structure and ground state.", "Without a U, the gap in r²SCAN of a compound with moments on an open d shell can be several times too narrow."]}, "run_times": {"this_property": ["Our DFT code, r²SCAN single point with Bader charges (20 atoms, 80 k-points, spin-polarised): 52 s on 16 vCPUs (AMD EPYC)."]}}